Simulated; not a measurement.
{"formula": "Ca3Pd2Au4", "space_group": "C2/m", "property": "electric field gradients and quadrupole couplings", "method": {"name": "r²SCAN", "program": "our DFT code", "known_error": "These runs use's own PAW data, which differ from the ground state's."}, "notes": ["The gradients are for atoms at rest. Vzz is the tensor's principal value of largest size. A coupling is the size of eQVzz/h, for the isotope's tabulated quadrupole moment Q (Stone, IAEA, INDC(NDS)-0833, 2021). A site's number counts its element's sites in the structure's order.", "Spin–orbit coupling is left out, which can move the gradients at and beside Au. In our tests it moved some heavy elements' by next to nothing, and Bi's in Bi₂Se₃ by over half."], "caution": "Some of these results are doubtful; see the notes after them.", "structure": {"cell": {"a": 10.139, "b": 4.584, "c": 8.715, "beta": 100.98}, "sites": [["Ca", "2a", 0, 0, 0], ["Ca", "4i", 0.3849, 0, 0.6206], ["Pd", "4i", 0.2839, 0, 0.2455], ["Au", "4i", 0.0931, 0, 0.6335], ["Au", "4i", 0.2874, 0, 0.9232]], "relaxed_in": "r²SCAN", "starting_structure": "a calculated one from the Alexandria database"}, "values": {"sites": {"Ca1": {"Vzz_1e21_V_per_m2": -3.13, "asymmetry": 0.78, "isotope": "43Ca", "quadrupole_coupling_size_MHz": 3.09, "highest_NQR_line_MHz": 0.618}, "Ca2": {"Vzz_1e21_V_per_m2": -1.96, "asymmetry": 0.52, "isotope": "43Ca", "quadrupole_coupling_size_MHz": 1.93, "highest_NQR_line_MHz": 0.402}, "Pd": {"Vzz_1e21_V_per_m2": 6.16, "asymmetry": 0.68, "isotope": "105Pd", "quadrupole_coupling_size_MHz": 98.3, "highest_NQR_line_MHz": 27.4}, "Au1": {"Vzz_1e21_V_per_m2": 34.6, "asymmetry": 0.24, "Vzz_axis": "at 88° to its shortest bond (to Au)", "isotope": "197Au", "quadrupole_coupling_size_MHz": 458, "highest_NQR_line_MHz": 231}, "Au2": {"Vzz_1e21_V_per_m2": 23.5, "asymmetry": 0.17, "Vzz_axis": "along a", "isotope": "197Au", "quadrupole_coupling_size_MHz": 311, "highest_NQR_line_MHz": 156}}}, "ground_state": {"method": "r²SCAN", "program": "our DFT code", "energy_above_hull_meV_per_atom": 76, "magnetic_order": "none"}, "notes_on_the_results": {"notes": ["By Löwdin's projections in our DFT code, Au1's d orbitals hold 9.71 electrons, and dxy + dx²−y² − (dxz + dyz)/2 − dz² is −0.02, with z along the axis of Vzz; Au2's d orbitals hold 9.71 electrons, and dxy + dx²−y² − (dxz + dyz)/2 − dz² is −0.02, with z along the axis of Vzz. These counts move charge from anions to cations, so they compare only between sites with like neighbours, and to about 0.03 electron. A positive imbalance makes Vzz more positive, but uneven p orbitals, which aren't counted, often outweigh it.", "The gradient at Pd is what is left of large parts that cancel. In our repeats of gradients over 0.3 × 10²¹ V/m² that passed our other checks, our DFT code's and VASP's sizes differed by over a quarter at 3 of 36 sites of Pd.", "The gradient at Au1 and Au2 is less sure than the known error says. Those of linear gold(I) were 11 to 38% too small, and those of square-planar gold(III) up to 1.9 mm/s off, most of all where the measured one is near zero.", "At Ca1, Ca2 and Pd, a coarser mesh of k-points may change the gradient by up to a quarter, or by 0.04 × 10²¹ V/m² where it is small."]}, "run_times": {"this_property": ["Our DFT code, r²SCAN single point with electric field gradients (9 atoms, 2,160 k-points): 88 s on 16 vCPUs (Intel Xeon).", "Our DFT code, r²SCAN single point with electric field gradients on a coarser k-mesh as a check (9 atoms, 1,080 k-points): 2.5 min on 4 vCPUs (Intel Xeon).", "Our DFT code, r²SCAN single point (9 atoms, 480 k-points): 15 s on 16 vCPUs (AMD EPYC).", "Together these used 37 vCPU-minutes."]}}